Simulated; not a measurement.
{"formula": "EuV(PO4)2", "space_group": "C2/m", "property": "magnetic ground state among collinear orders", "method": {"name": "r²SCAN+U (U = 1 eV on V)", "program": "dft", "known_error": "On oxides and halides with a U in our tests, it told rightly whether a magnet has a net moment or is an antiferromagnet in 158 of 184, missed measured ordered moments by 0.3 μB on average, and gave an order to 10 of 11 that really have none. Its competing phases and elements may have used any of our builds. Put on one zero, their energies agreed within 0.13 meV per atom in nine of ten, but about one magnetic run in fifty ended in another state."}, "notes": ["The moments are spins alone, and a site's is that within a sphere whose radius is about 0.4 of its atom's shortest bond.", "The polarisation is averaged over about 0.1 eV.", "r²SCAN can make the volume of a compound of divalent Eu 5% too small. It also binds trivalent Eu too weakly, by about 0.6 eV for each Eu atom beyond its usual error, in our test against measurement."], "caution": "Some of these results are doubtful; see the notes after them.", "structure": {"cell": {"a": 7.902, "b": 5.222, "c": 7.153, "beta": 93.96}, "sites": [["Eu", "2a", 0, 0, 0], ["V", "2c", 0, 0, 0.5], ["P", "4i", 0.3675, 0, 0.7235], ["O", "4i", 0.2348, 0, 0.5573], ["O", "4i", 0.2981, 0, 0.9164], ["O", "8j", 0.0229, 0.2556, 0.2918]], "relaxed_in": "r²SCAN+U (U = 1 eV on V)", "starting_structure": "a calculated one from the Alexandria database"}, "values": {"magnetic_order": "ferromagnetic", "kind_of_order_is_decided_in_this_method": false, "net_moment_μB_per_formula_unit": 8.0, "magnetisation_T": 0.63, "site_moments_μB": {"Eu": 6.33, "V": 1.23}, "spin_polarisation_at_fermi_level_percent": 100, "whole_band_gap_of_the_insulating_spin_eV": 4.09, "list_of_orders": [{"order": "parallel spins", "energy_meV_per_magnetic_atom": 0}, {"order": "spins opposed in none of the V–V pairs at 4.74 Å, all at 7.15 Å and half of the Eu–V pairs at 3.58 Å", "energy_meV_per_magnetic_atom": 2.2}, {"order": "spins opposed in half of the V–V pairs at 4.74 Å, none at 7.15 Å and none of the Eu–V pairs at 3.58 Å", "energy_meV_per_magnetic_atom": 3.3}, {"order": "Eu opposed to V (spins opposed in none of the V–V pairs at 4.74 Å, none at 7.15 Å and all of the Eu–V pairs at 3.58 Å)", "energy_meV_per_magnetic_atom": 4.1}, {"order": "spins opposed in all of the V–V pairs at 4.74 Å, none at 7.15 Å and all of the Eu–V pairs at 3.58 Å", "energy_meV_per_magnetic_atom": 6.8}]}, "ground_state": {"method": "r²SCAN+U", "program": "dft", "energy_above_hull_meV_per_atom": 9}, "notes_on_the_results": {"notes": ["By their coarse meshes of k-points, the list's energies can be several meV off.", "The crystal lies 9 meV per atom above another structure of this formula, one built by analogy with a form of SrTiP₂O₈, in space group C2/c.", "Its Eu has a moment of about 6 μB, which marks it as trivalent, or nearly so. The real trivalent ion has no moment in its ground state, since its orbital moment, which is left out here, cancels its spin. r²SCAN+U also puts its one empty majority-spin 4f level at or just above the Fermi level, which closes any real gap or makes it far too narrow.", "The magnetic order is undecided, since the lowest states are too close to rank with confidence. One of them has opposed spins and no net moment, and the values are for another.", "This is the lowest state found from nine collinear starts. The list's distances and energies, per Eu or V atom, are from rougher runs with fewer k-points, on the structure relaxed from parallel spins. With the two compared states relaxed and with the full k-points, the best other state (spins opposed in half of the V–V pairs at 4.74 Å, none at 7.15 Å and none of Eu–V at 3.58 Å) lies 2.0 meV per Eu or V atom higher. The list leaves out further states, from +5.9 up.", "The electrons with a U may settle in several states, and this is the lowest that a search found in this cell.", "The ground state's Fermi level lies about 0.1 eV below a gap of about 0.9 eV, with 1 hole between them for every 12 atoms. It is a half-metal, with its gap in the minority spin. r²SCAN puts europium's filled 4f states too high, which often closes a gap, and then makes its magnetic order and spin polarisation unreliable. In that functional the crystal's electrons nearly fill whole bands, so the real one may well be a semiconductor."]}}